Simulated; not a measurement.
{"formula": "YZnInTe3", "space_group": "Pnma", "property": "dielectric response", "method": {"name": "r²SCAN perturbation theory for the field, and r²SCAN+rVV10 finite displacements for the vibrations, at 0 K", "program": "dft", "known_error": "In our tests against measurements, in r²SCAN, electronic permittivities of main-group and closed-shell compounds were typically 4% too high (65 crystals), and static ones from 20 to 40 were 16% off (20, mostly measured at room temperature)."}, "notes": ["In our tests on crystals that have gaps under 1.5 eV and no Pb or Bi, the electronic permittivity was up to 40% off.", "The indices and the reflectance, at normal incidence, hold well below the gap and above the vibrations, and the polarisability is by Clausius and Mossotti's relation. A single permittivity is a mean over directions, and the single index and the reflectance follow from the mean electronic permittivity. The principal indices are listed lowest first, and the birefringence is their spread.", "Tensors have x along a and y in the plane of a and b, and a Born tensor is that of the atom at its site's listed position, with a row for each direction of the field. An element's sites are numbered in the structure's order.", "The listed frequencies are harmonic, at Γ and transverse, with each degenerate set given once. Stability away from Γ wasn't calculated.", "The values leave out spin–orbit coupling.", "The remaining notes are on the crystal's structure and ground state.", "Without spin–orbit coupling, a narrow gap in r²SCAN+rVV10 of a compound of Sb, Te, Hg or Tl can be too wide as well as too narrow."], "caution": "Some of these results are doubtful; see the notes after them.", "values": {"static_permittivity": 27.9, "electronic_permittivity": 10.2, "ionic_permittivity": 17.7, "refractive_index": 3.19, "principal_refractive_indices": [3.141, 3.173, 3.262], "birefringence": 0.121, "reflectance_below_the_gap": 0.274, "electronic_polarisability_Å3_per_formula_unit": 33.3, "static_permittivity_tensor": [[27.5, 0, 0], [0, 36.0, 0], [0, 0, 20.2]], "electronic_permittivity_tensor": [[9.87, 0, 0], [0, 10.6, 0], [0, 0, 10.1]], "born_charges_e": [{"site": "Y", "mean": 3.7, "tensor": [[4.39, 0, -0.87], [0, 4.14, 0], [0.15, 0, 2.57]]}, {"site": "Zn", "mean": 1.83, "tensor": [[1.67, 0, 0.19], [0, 2.12, 0], [0.16, 0, 1.68]]}, {"site": "In", "mean": 2.63, "tensor": [[2.31, 0, -0.01], [0, 2.8, 0], [-0.21, 0, 2.79]]}, {"site": "Te1", "mean": -2.87, "tensor": [[-2.72, 0, 0.67], [0, -3.24, 0], [0.18, 0, -2.65]]}, {"site": "Te2", "mean": -2.58, "tensor": [[-3.17, 0, 0.24], [0, -2.61, 0], [0.1, 0, -1.95]]}, {"site": "Te3", "mean": -2.71, "tensor": [[-2.48, 0, -1.06], [0, -3.21, 0], [-0.51, 0, -2.44]]}], "infrared_active_frequencies_cm-1": [28, 37, 37, 48, 52, 59, 63, 64, 67, 72, 77, 90, 102, 112, 114, 123, 129, 130, 133, 135, 139, 154, 170, 172, 176, 191, 194], "permittivity_that_each_adds": [1.64, 6.06, 0.27, 0.07, 1.94, 0.19, 1.89, 0.0, 0.53, 0.09, 0.23, 0.01, 0.0, 0.01, 0.0, 0.0, 2.22, 0.0, 0.03, 0.17, 1.82, 0.07, 0.0, 0.09, 0.0, 0.0, 0.37], "other_optical_frequencies_cm-1": [15, 30, 30, 31, 34, 34, 41, 43, 45, 46, 47, 48, 56, 58, 58, 63, 63, 64, 76, 79, 91, 92, 93, 103, 112, 113, 125, 130, 130, 130, 131, 133, 134, 134, 134, 139, 154, 168, 169, 179, 195, 206], "highest_polar_longitudinal_frequency_cm-1": 207}, "structure": {"cell": {"a": 11.464, "b": 4.308, "c": 14.998}, "sites": [["Y", "4c", 0.0162, 0.25, 0.2458], ["Zn", "4c", 0.2376, 0.25, 0.7157], ["In", "4c", 0.2739, 0.25, 0.0056], ["Te", "4c", 0.0469, 0.25, 0.6156], ["Te", "4c", 0.264, 0.25, 0.3264], ["Te", "4c", 0.4202, 0.25, 0.6086]], "relaxed_in": "r²SCAN+rVV10", "starting_structure": "a calculated one from the Open Quantum Materials Database"}, "ground_state": {"method": "r²SCAN+rVV10", "program": "dft", "energy_above_hull_meV_per_atom": 36, "magnetic_order": "none"}, "notes_on_the_results": {"notes": ["The least direct gap is only 1.30 eV in r²SCAN+rVV10, whose gaps are usually too narrow, so the electronic permittivity and the figures that grow with it may be too large. In our tests r²SCAN's ε∞ was 7% above measurement in GaAs, but 29% in Cu₂O, whose band edge has d states.", "Of the 17.7 that the ions add to the mean permittivity, 6.06 comes from the vibration at 37 cm⁻¹ (kinetic energy 79% In and 15% Te), 2.22 from that at 129 cm⁻¹ (70% Y and 26% Te) and 1.94 from that at 52 cm⁻¹ (54% Te, 34% In and 11% Y). The lowest vibration that adds 0.1 or more is at 28 cm⁻¹ (45% In, 36% Te and 16% Y), and adds 1.64. The polar vibrations' mean frequency, weighted by what each adds and taken over inverse squares, is 46 cm⁻¹.", "The lowest optical vibration's kinetic energy is 52% Te, 29% In and 14% Y, and the highest one's 36% Zn, 35% Y and 29% Te.", "The lowest frequency is too near zero to tell whether the crystal would distort, since for such a vibration a real one under 20 cm⁻¹ can't be told from an imaginary one.", "The structure's symmetry forbids piezoelectricity."]}, "run_times": {"this_property": ["r²SCAN+rVV10 finite-difference Γ-point phonons with their ground state, 2 runs (24 atoms): 9.4 min (40 k-points) and 25 min (144 k-points) on 16 vCPUs (Intel Xeon).", "r²SCAN DFPT permittivity and Born charges with their ground state (24 atoms, 40 k-points, 120-point k-mesh for the density and further k-points of its own for the field's response): 6.5 min on 16 vCPUs (Intel Xeon).", "Together these used 11 vCPU-hours."]}}